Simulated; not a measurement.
{"formula": "Fe2TiSb", "space_group": "Fm-3m", "property": "magnetic ground state among collinear orders", "method": {"name": "r²SCAN", "program": "dft", "known_error": "On metals of V to Ni other than oxides and halides in our tests, it told rightly whether a magnet has a net moment or is an antiferromagnet in 82 of 96, made strong magnets' net moments 14% too large on average, and gave moments to 13 of 22 that have no magnetic order. Its competing phases and elements may have used any of our builds. Put on one zero, their energies agreed within 0.13 meV per atom in nine of ten, but about one magnetic run in fifty ended in another state."}, "notes": ["The moments are spins alone, and a site's is that within a sphere whose radius is about 0.4 of its atom's shortest bond.", "The values with spin–orbit coupling rest on a further run, with no atom moved and the spins started along c. All the others leave it out.", "r²SCAN puts the magnetic metals Cr, Fe and Co too low in energy beside many of their compounds, so one that has been made can seem unstable, most of all where that element is among its competing phases.", "Plain r²SCAN's moments in the antiferromagnetic metals that we tested were about right where the measured ones are large, but 1 to 2 μB too high where those are about 2 μB or less. Plain r²SCAN also gives moments, small or large, to many metals that have no magnetic order."], "caution": "Some of these results are doubtful; see the notes after them.", "values": {"magnetic_order": "antiferromagnetic", "kind_of_order_is_decided_in_this_method": true, "net_moment_μB_per_formula_unit": 0.0, "site_moments_μB": {"Fe": [1.72, -1.72]}, "with_spin_orbit": {"sizes_of_spin_moments_μB": {"Fe": 1.71}}, "without_it_on_the_same_k_points": {"sizes_of_spin_moments_μB": {"Fe": 1.71}}, "list_of_orders": [{"order": "the ground state's order (spins opposed in 1/3 of the Fe–Fe pairs at 3.06 Å)", "energy_meV_per_magnetic_atom": -47}, {"order": "spins opposed in half of the Fe–Fe pairs at 3.06 Å", "energy_meV_per_magnetic_atom": -16.5}, {"order": "Fe opposed to Ti (spins opposed in all of the Fe–Ti pairs at 2.65 Å and none of the Fe–Fe pairs at 3.06 Å) (2.2 μB on Fe and 0.8 μB on Ti)", "energy_meV_per_magnetic_atom": 0}]}, "structure": {"cell": {"a": 6.065}, "sites": [["Fe", "8c", 0.25, 0.25, 0.25], ["Ti", "4a", 0, 0, 0], ["Sb", "4b", 0.5, 0.5, 0.5]], "relaxed_in": "r²SCAN", "starting_structure": "a calculated one from the Open Quantum Materials Database"}, "ground_state": {"method": "r²SCAN", "program": "dft", "energy_above_hull_meV_per_atom": 137}, "notes_on_the_results": {"notes": ["By their coarse meshes of k-points, the list's energies can be several meV off.", "Spins are opposed in 1/3 of the Fe–Fe pairs at 3.03 Å and in 2/3 at 4.29 Å. The spins form alternating (100) layers, 3.0 Å apart.", "This is the lowest state found from 14 collinear starts. The list's distances and energies, per Fe, are from rougher runs with fewer k-points, on the structure relaxed from parallel spins. With the two compared states relaxed and with the full k-points, this state lies 69 meV per Fe below the state that parallel spins led to. Some spins of a parallel start turned over by themselves, so there is no relaxed parallel state to compare with. The list leaves out further states, from +55 up.", "In its magnetic order, a distortion strains the crystal by up to 2.4%, which is averaged out in the structure that is given."]}}